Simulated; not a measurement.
{"formula": "C7H11Cl4N2Sb", "space_group": "C2/c", "property": "Mössbauer parameters", "of": {"nucleus": "121Sb"}, "method": {"name": "r²SCAN+rVV10", "program": "dft", "known_error": "In our tests its isomer shifts missed 16 measured ones by 0.5 mm/s on average, and its quadrupole couplings missed 83 measured ones of various elements, three of them Sb's, by 10% in the median."}, "notes": ["The parameters are for atoms at rest. Velocities are for the γ ray of 37.13 keV. The coupling is eQVzz, for the ground level's tabulated quadrupole moment Q of −543 mb (Stone, IAEA, INDC(NDS)-0833, 2021).", "The isomer shift is against InSb, from the density at the nucleus by a straight line that is fitted to the measured shifts of 16 sites. In our tests that line put InSb itself at +0.47 mm/s, and not at zero. How well it ranks similar crystals hasn't been tested.", "Spin–orbit coupling is left out, which can move the gradients at and beside Sb. In our tests it moved some heavy elements' by next to nothing, and Bi's in Bi₂Se₃ by over half.", "The remaining notes are on the crystal's structure and ground state.", "The gap in r²SCAN+rVV10 is typically 20 to 30% too narrow, by our tests."], "values": {"sites": {"Sb": {"isomer_shift_mm_per_s": -9.21, "quadrupole_coupling_mm_per_s": 4.42, "Vzz_1e21_V_per_m2": -10.1, "asymmetry": 0.02, "Vzz_axis": "along b"}}}, "structure": {"cell": {"a": 13.503, "b": 14.91, "c": 7.279, "beta": 123.43}, "sites": [["N", "4e", 0, 0.1267, 0.25], ["N", "4e", 0, 0.8514, 0.25], ["H", "4e", 0, 0.1951, 0.25], ["H", "8f", 0.0887, 0.2691, 0.7993], ["H", "8f", 0.1246, 0.1855, 0.6732], ["H", "8f", 0.1702, 0.1231, 0.3162], ["H", "8f", 0.1788, 0.0414, 0.8185], ["H", "8f", 0.1823, 0.1786, 0.9582], ["Sb", "4e", 0, 0.4315, 0.25], ["C", "4e", 0, 0.9412, 0.25], ["C", "8f", 0.0967, 0.0824, 0.2873], ["C", "8f", 0.0996, 0.009, 0.7884], ["C", "8f", 0.1048, 0.198, 0.7978], ["Cl", "8f", 0.1275, 0.3156, 0.2415], ["Cl", "8f", 0.1407, 0.4317, 0.6867]], "relaxed_in": "r²SCAN+rVV10", "starting_structure": "a measured one from the Crystallography Open Database"}, "ground_state": {"method": "r²SCAN+rVV10", "program": "dft", "energy_above_hull_meV_per_atom": 148, "magnetic_order": "none"}, "notes_on_the_results": {"notes": ["By Löwdin's projections, Sb's valence shell holds 1.93 s and 1.97 p electrons, of which the p orbital along the axis of Vzz holds 0.70 electrons, and the two across it 0.63 each on average. These counts move charge from anions to cations, so they compare only between sites with like neighbours, and to about 0.03 electron. In our tests an imbalance of under 0.2 electron followed the gradient poorly. In a few test crystals an s electron was worth about −19 mm/s of shift, and a p electron +1.", "The remaining notes are on the crystal's structure and ground state.", "Its volume ends 6% smaller than in the measured structure from which it began. The calculation leaves out thermal and zero-point expansion."]}, "run_times": {"this_property": ["r²SCAN+rVV10 single point with electric field gradients (50 atoms, 75 k-points): 18 s on 16 vCPUs (AMD EPYC).", "r²SCAN+rVV10 single point (50 atoms, 75 k-points): 21 s on 16 vCPUs (AMD EPYC).", "Together these used 10 vCPU-minutes."]}}